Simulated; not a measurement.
{"formula": "Bi(BF4)3", "space_group": "P6_3/m", "property": "point defect", "of": {"defect": "F vacancy", "site": ["F", "6h", 0.0245, 0.4738, 0.25]}, "method": {"name": "DD-RSH-CAM supercell at one k-point, with the atoms held where r²SCAN left them after a search in PBEsol, and corrected for its size", "program": "VASP 6.6.1, with our DFT code for the band gap and the permittivities, and pydefect 0.10.1 for the correction", "known_error": "Seven anion vacancies' levels were 0.2 eV from measured ones on average."}, "notes": ["Charges from +1 to −3 were calculated, in a supercell of 96 atoms whose images lie 10.6 Å apart. There, at one mean-value k-point, away from Γ, VASP relaxed twelve defect structures with PBEsol, and then, with r²SCAN, the best at each charge that the defect held. A relaxation stops, often at its first step in the second functional, once it is predicted to gain under 4 meV more in the first or 8 meV in the second, and that gain is counted. One that runs out of steps may have up to 50 meV left. The size correction (after Kumagai and Oba) uses a static permittivity of 7.1 to 12.9 by axis. Of three sites it is on the one that is lowest at a charge of +1, by 0.02 and 0.04 eV in PBEsol. Its other charges were started only there, and on another site its levels may differ.", "Each charge's spin was chosen at a k-point that splits degenerate levels, and in PBEsol unless another came close there, so a higher one may be the true one. Only the nearest neighbours are listed, so longer bonds may be left out.", "In our tests on seven alkali halides, DD-RSH-CAM's gap was within 0.45 eV of the measured one in five, and 0.8 and 1.3 eV too wide in the two fluorides. So this gap may be too wide, and levels may lie nearer one edge or both than is given.", "The remaining notes are on the crystal's structure and ground state.", "Without spin–orbit coupling, the gap in r²SCAN of a compound of Pb, Bi or Po can be far wider than the real one, as it is in PbTe and Bi₂Te₃.", "With spin–orbit coupling a gap in r²SCAN is usually too narrow, so it needn't be nearer the real one than the gap without."], "caution": "Some of these results are doubtful; see the notes after them.", "values": {"host_band_gap_eV": 11.66, "stable_charges": null, "transition_levels": [{"charges": "+1/0", "above_valence_band_eV": 8.39, "below_conduction_band_eV": 3.27}, {"charges": "0/-1", "above_valence_band_eV": null, "below_conduction_band_eV": null}]}, "structure": {"cell": {"a": 8.947, "c": 5.754}, "sites": [["Bi", "2c", "1/3", "2/3", 0.25], ["B", "6h", 0.3836, 0.0923, 0.25], ["F", "6h", 0.0245, 0.4738, 0.25], ["F", "6h", 0.2123, 0.0115, 0.25], ["F", "12i", 0.2018, 0.7456, 0.5515]], "relaxed_in": "r²SCAN", "starting_structure": "a guess, made by putting other elements into another crystal's structure, and relaxing or resizing it with learned potentials"}, "ground_state": {"method": "r²SCAN", "program": "our DFT code", "energy_above_hull_meV_per_atom": 0, "magnetic_order": "none"}, "notes_on_the_results": {"notes": ["VASP then ran DD-RSH-CAM on five of the defect's structures and on the perfect cell, with the atoms held. Those are the states that were stable in r²SCAN or might become so, and the hybrid hasn't tested any other charge. The valence-band top is the perfect cell's highest level, moved by r²SCAN's step from its k-point to the true top, and the gap of 11.7 eV is DD-RSH-CAM's by our DFT code. These values leave out spin–orbit coupling, which narrows the ground state's gap by 1.62 eV. DD-RSH-CAM's share of exact exchange falls from 100% at short range to 47% at long range, which is the inverse of the crystal's electronic permittivity, and is half way between at 0.3 Å.", "The study in r²SCAN has these doubts. At a charge of −1, but for the move of the conduction-band bottom to HSE06's, electrons are bound hardly more deeply than in the perfect crystal, if at all, and may lie on the host. So that charge isn't counted. A charge more negative than −1 would be unusual for this defect, and isn't counted. Whether a charge more negative than +1 is stable isn't known, since that turns on an energy that this method can't give. The hybrid ran only on its structures, so a level beside a charge of −1 and −2 isn't settled here either.", "As the Fermi level rises through the gap, the defect's charge seems to go from +1 to 0, then −1, then −2, then −3. (+1/0) lies 8.39 eV above the valence-band top and 3.27 eV below the conduction-band bottom. (0/−1) isn't settled, and came out 8.39 eV above the valence-band top and 3.27 eV below the conduction-band bottom. (−1/−2) isn't settled, and came out 9.25 eV above the valence-band top and 2.42 eV below the conduction-band bottom. (−2/−3) isn't settled, and came out 10.04 eV above the valence-band top and 1.62 eV below the conduction-band bottom.", "Counting from the valence-band top, the study from r²SCAN's energies, in HSE06's gap of 8.0 eV, has (+1/−1) at 5.88 eV; (−1/−2) at 7.02 eV; (−2/−3) at 7.53 eV. That puts (+1/−1) 2.08 eV, (−1/−2) 0.94 eV and (−2/−3) 0.42 eV below HSE06's conduction-band bottom. Not all of that study's levels are settled.", "At a charge of +1, its nearest B (at first 1.43 Å away) moves about 0.6 Å outwards. At a charge of 0, with one unpaired electron and 88% of the atoms' spin on one Bi, its nearest B (at first 1.43 Å away) moves about 0.45 Å outwards. At a charge of −1, its nearest B (at first 1.43 Å away) moves about 0.2 Å inwards. At a charge of −2, with one unpaired electron and 91% of the atoms' spin on one Bi, one F atom nearby moves 1.1 Å, and then has 1 B at 1.38 Å, while 3 other F atoms move 0.5 to 0.8 Å. At a charge of −3, with two unpaired electrons and 91% of the atoms' spin on two Bi, one F atom nearby moves 1.2 Å, to lie between two empty sites, and then has 1 B at 1.38 Å, while 9 other F atoms move 0.6 to 1.1 Å.", "At a charge of −2, DD-RSH-CAM leaves a force of 1.2 eV/Å, net of any in the perfect cell, on an atom, so that state might gain up to some tenths of an eV by relaxing.", "At a charge of −2 or −3 the defect has more electrons than its kind usually holds. The extra electrons may be trapped on the host's atoms beside it, and no run shows whether they would be lower if trapped far away."]}, "run_times": {"this_property": ["Our DFT code, r²SCAN DFPT permittivity and Born charges with their ground state (32 atoms, 36 k-points, further k-points of its own for the field's response): 17 s on 16 vCPUs (AMD EPYC).", "Our DFT code, RPA@r²SCAN dielectric matrix at one q-point with its ground state (32 atoms, 2 k-points, 1,664 empty bands, 150 eV screening cutoff): 66 s on 16 vCPUs (Intel Xeon).", "Our DFT code, DD-RSH-CAM single point (32 atoms, 36 k-points): 2.0 min on 16 vCPUs (AMD EPYC).", "Our DFT code, DD-RSH-CAM's screened stand-in single point with band energies (32 atoms, 36 k-points, bands at 1 k-point): 3.4 min on 16 vCPUs (Intel Xeon).", "Our DFT code, HSE06 single point with band energies (32 atoms, 36 k-points, bands at 1 k-point): 1.9 min on 16 vCPUs (AMD EPYC).", "Our DFT code, r²SCAN single point with band energies (32 atoms, 80 k-points, bands at 4 k-points): 8 s on 16 vCPUs (AMD EPYC).", "Our DFT code, r²SCAN DFPT Γ-point phonons, permittivity and Born charges with their ground state (32 atoms, 36 k-points, further k-points of its own for the field's response): 67 s on 16 vCPUs (AMD EPYC).", "pydefect, finite-size charge corrections, 17 runs: 2 to 3 s each on 4 vCPUs, summing to 42 s.", "Its runs, timed or not, include those on the perfect crystal, and the semilocal search for the defect's structures."]}}